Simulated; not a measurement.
{"material": "Ruddlesden–Popper Sr₃Ti₂O₇ with 1 Al for Ti and 1 Nb for Ti in 2 formula units, in the lowest arrangement found, stress-free", "wanted": "its permittivity, soft modes and gap, as a capacitor's dielectric", "method": "Plane-wave PAW DFT in VASP 6.6.1 (a patched build, r10), at 0 K and without spin, in a neutral periodic cell, Sr₆Ti₂AlNbO₁₄. It has a cutoff of 600 eV, mostly the GW potentials, a correction for Pulay stress, and 16 k-points, moved a quarter of a step off Γ. The learned potential PET-MAD relaxed all 3 distinct arrangements of the added and missing atoms. It then searched for distortions from 40 shaken starts, and PBEsol relaxed its lowest minimum. As the cell repeats, its added Al and Nb atoms form endless sheets of sites under 4 Å apart. Each functional relaxed the atoms and the lattice itself, and went on downhill wherever a vibration at Γ was unstable, alone or with a strain, whose stiffness was taken from the learned potential. So only distortions with this cell's period were tried. Force constants are by central differences: along all 69 directions in PBEsol, and along the soft and polar ones (17 in r²SCAN+rVV10 and 17 in the LDA) in the others, with PBEsol's between the rest. Optical permittivities and Born charges are by perturbation theory, which VASP doesn't have for meta-GGAs. So each permittivity that is labelled r²SCAN+rVV10 has that functional's structure and forces, but PBEsol's optical part and Born charges on that structure. For fields of 1 MV/cm, the atoms are relaxed at fixed strain under the field's forces on their zero-field Born charges, with the symmetry that the field leaves. Gaps are on a finer mesh through Γ. A hybrid's is for the r²SCAN+rVV10 structure, as PBEsol's gap there plus the hybrid's change from it on a coarse mesh. The dielectric-dependent hybrid is PBE0 with its share of exact exchange set to 1 over PBEsol's mean optical permittivity there.", "definitions": "Permittivities are relative and at fixed strain, for one domain with classical ions at 0 K, and have no part from moving walls, hopping defects or carriers. a, b and c are the conventional axes of the ideal Ruddlesden–Popper structure, as this cell deforms them. Where it shears them, values along a, b and c are along the three perpendicular directions that lie nearest to them. A mean is a third of the trace. A numerical range is for every force constant being 0.1 eV/Å² stiffer or softer, and a permittivity is given as over a value where a direction that carries a dipole is too flat to resolve. The permittivity between two fields is the change in electric displacement over the change in field, each applied to the relaxed cell. An axis's soft mode is the lowest transverse vibration that gives at least a tenth of the ions' permittivity along it, or else the one that gives most. Where several give about a tenth, a slight change in the forces can change which that is. A negative frequency is an imaginary one. A polar distortion is one that allows a polarisation which the ions on their ideal sites wouldn't, and may be only a dopant's off-centring. Shifts are from the nearest ideal sites, less the anions' mean shift. Their polarisation has no part from the electrons, and includes that of the atoms that move around a dopant or vacancy, which isn't ferroelectricity. Space groups hold within 0.012 Å, and coordinations are Hoppe's effective ones. A cell's framework is the bonds of the cations on Ti's sites, up to 1.3 times each one's mean length. The cell counts as its phase while it keeps most of the ideal framework's bonds, gains few others, and keeps roughly its shape, so it may be tilted, distorted, or rebuilt around a dopant.", "known_errors": ["Against measurements, where the first method is judged by marks that were set beforehand. In these checks alone, a cell with any polar distortion counts as having a 1/ε of 0, since none of the measured crystals is ferroelectric.", "1/ε of titanates and KTaO₃ at room temperature, in r²SCAN+rVV10, PBEsol and the LDA: 5 values are off by a mean 46%, 61% and 32%, or with signs −43%, −61% and −12% (mark 20%). That misses. Scored again afterwards, with each polar cell's own permittivity: 5 values are off by a mean 36%, 42% and 32%, or with signs −33%, −41% and −12%.", "1/ε of rutile, titanates and BaZrO₃ under 50 K, in r²SCAN+rVV10, PBEsol and the LDA: 6 values are off by a mean 32%, 49% and 31%, or with signs −27%, −49% and −2.7% (mark 20%). That misses.", "1/ε between undoped oxides or their axes, in r²SCAN+rVV10, PBEsol and the LDA: 20 changes are off by 23%, 24% and 26% of their mean size (mark 50%); the sign is right in 20, 20 and 20 of 20 (mark 80%). That passes. Scored again afterwards, with each polar cell's own permittivity: 20 changes are off by 24%, 26% and 26% of their mean size; the sign is right in 20, 19 and 20 of 20.", "1/ε with doping or alloying, in rutile, perovskites and MgO, where Al in rutile has only a sign, in r²SCAN+rVV10, PBEsol and the LDA: 7 changes are off by 132%, 122% and 136% of their mean size (mark 50%); the sign is right in 8, 5 and 7 of 10 (mark 80%). That misses. Scored again afterwards, with each polar cell's own permittivity: 7 changes are off by 62%, 72% and 63% of their mean size; the sign is right in 8, 6 and 7 of 10.", "Whether a crystal, alloy or strained film is ferroelectric when cold, in r²SCAN+rVV10, PBEsol and the LDA: it's right in 17, 15 and 17 of 19 (mark 80%). That passes.", "SrTiO₃'s permittivity between ±1 MV/cm at room temperature, from a fit that is probably extrapolated, and which of two directions in rutile a field lowers more, in r²SCAN+rVV10, PBEsol and the LDA: 1 value is off by 39%, 54% and 17%, or with signs 39%, 54% and 17% (mark 30%); the sign is right in 1, 1 and 1 of 1 (mark 100%). That misses.", "Undoped oxides' soft modes at room temperature, in r²SCAN+rVV10, PBEsol and the LDA: 11 values are off by a mean 17%, 27% and 15%, or with signs −14%, −27% and −9% (mark 15%). That misses.", "Undoped oxides' lattice constants at room temperature, in r²SCAN+rVV10, PBEsol and the LDA: 12 values are off by a mean 0.2%, 0.3% and 1.2%, or with signs −0.2%, −0.3% and −1.2% (mark 0.5%). That passes.", "Undoped oxides' optical permittivity, which for the first method is PBEsol's on its structure, in r²SCAN+rVV10, PBEsol and the LDA: 7 values are off by a mean 15%, 16% and 15%, or with signs 15%, 16% and 15% (mark 10%). That misses.", "Undoped oxides' gaps, mostly optical ones, in HSE06, the dielectric-dependent hybrid, r²SCAN+rVV10, PBEsol and the LDA: 18 values are off by a mean 8%, 6%, 29%, 42% and 40%, or with signs −2.6%, 3.0%, −29%, −42% and −40% (mark 10%); 11 changes are off by 38%, 20%, 38%, 48% and 43% of their mean size (mark 50%); the sign is right in 10, 11, 10, 9 and 10 of 11 (mark 80%). That passes.", "A ferroelectric cell's permittivity is that of one frozen domain. So a dopant or strain that makes it more polar can lower it here, and yet raise it at room temperature, by bringing the Curie point nearer. No such permittivity has a check against measurements.", "A finer k-mesh moved a soft mode's force constant by up to 0.1 eV/Å² in rutile, anatase and SrTiO₃, which is about 3% of a permittivity of 100, and 30% of one of 1,000. Equivalent axes can differ by as much. Four cases were repeated whole on finer meshes, which moved their gaps by under 1%.", "In the first 63 repeats in Quantum ESPRESSO, with other potentials, PBEsol's 1/ε differed by a median 3%. Soft crystals differed more: KTaO₃'s permittivity was about 330 here and 2,500 there, and BaO's 109 and 75.", "A doped cell is one arrangement, and not an average over them. So the arrangement, and the cell's shape, can decide the sign of a change, and of a trend with the share.", "The learned potential slightly favours polar forms. Of the first 135 cells that were searched again from another seed, two ended lower, by 1 and 4 meV per formula unit. "], "static_permittivity_along_a_b_c": {"r²SCAN+rVV10": [56.6, 56.6, 20.4], "PBEsol": [69.9, 69.9, 21.6], "LDA": [54.8, 54.8, 20.3]}, "mean_static_permittivity": {"r²SCAN+rVV10": 44.6, "PBEsol": 53.8, "LDA": 43.3}, "optical_permittivity_along_a_b_c": {"PBEsol on the r²SCAN+rVV10 structure": [5.01, 5.01, 4.77], "PBEsol": [5.0, 5.0, 4.77], "LDA": [5.01, 5.01, 4.79]}, "along b (the most polarisable axis in PBEsol)": {"static_permittivity's_numerical_range": {"r²SCAN+rVV10": [54.8, 58.6], "PBEsol": [66.8, 73.3], "LDA": [53.0, 56.9]}, "permittivity_between_fields_of_±1_MV_per_cm": {"r²SCAN+rVV10": 53.5, "PBEsol": 64.3, "LDA": 52.6}, "polarisation_gained_in_each_field_uC_per_cm2": {"r²SCAN+rVV10": [4.64, 4.64], "PBEsol": [5.6, 5.6], "LDA": [4.57, 4.57]}, "energy_stored_in_each_field_J_per_cm3": {"r²SCAN+rVV10": [2.24, 2.24], "PBEsol": [2.69, 2.69], "LDA": [2.23, 2.23]}}, "soft_mode_along_a_b_c_per_cm": {"r²SCAN+rVV10": [153, 153, 197], "PBEsol": [131, 131, 189], "LDA": [147, 147, 199]}, "its_share_of_the_ions'_permittivity": {"r²SCAN+rVV10": [0.29, 0.29, 0.3], "PBEsol": [0.17, 0.17, 0.31], "LDA": [0.26, 0.26, 0.31]}, "the_cell's_lowest_and_highest_optical_vibration_per_cm": {"PBEsol": [61, 824]}, "gap_eV": {"r²SCAN+rVV10": 2.31, "PBEsol": 1.9, "LDA": 1.89, "HSE06": 3.43, "dielectric-dependent hybrid": 3.74}, "dielectric-dependent_hybrid's_share_of_exact_exchange": 0.203, "space_group": {"r²SCAN+rVV10": "Amm2, whose arrangement is itself polar", "PBEsol": "Amm2, whose arrangement is itself polar", "LDA": "Amm2, whose arrangement is itself polar"}, "a_b_c_A": {"r²SCAN+rVV10": [3.879, 3.879, 20.359], "PBEsol": [3.877, 3.877, 20.293], "LDA": [3.841, 3.841, 20.103]}, "angles_deg": {"r²SCAN+rVV10": [90.0, 90.0, 90.0], "PBEsol": [90.0, 90.0, 90.0], "LDA": [90.0, 90.0, 90.0]}, "volume_per_formula_unit_A3": {"r²SCAN+rVV10": 153.15, "PBEsol": 152.54, "LDA": 148.32}, "mean_polar_shift_of_Ti_along_a_b_c_A": {"r²SCAN+rVV10": [0.0, 0.0, 0.04], "PBEsol": [0.0, 0.0, 0.046], "LDA": [0.0, 0.0, 0.045]}, "polarisation_of_the_ions'_shifts_by_formal_charges_uC_per_cm2": {"r²SCAN+rVV10": 1.0, "PBEsol": 1.2, "LDA": 1.2}, "mean_angle_at_the_anions_that_join_octahedra_deg": {"r²SCAN+rVV10": 178.5, "PBEsol": 178.5, "LDA": 178.5}, "what_explains_them_in_r²SCAN+rVV10": {"by_element": {"Sr": {"mean_bond_A": 2.689, "shortest_bond_A": 2.457, "coordination": 9.8, "largest_shift_A": 0.07, "mean_PBEsol_born_charge_along_a_b_c_e": [2.45, 2.45, 2.66]}, "Ti": {"mean_bond_A": 1.947, "shortest_bond_A": 1.908, "coordination": 5.9, "largest_shift_A": 0.1, "mean_PBEsol_born_charge_along_a_b_c_e": [7.07, 7.07, 5.18]}, "Al": {"mean_bond_A": 1.92, "shortest_bond_A": 1.908, "coordination": 6.0, "largest_shift_A": 0.04, "mean_PBEsol_born_charge_along_a_b_c_e": [4.02, 4.02, 3.53]}, "Nb": {"mean_bond_A": 1.978, "shortest_bond_A": 1.972, "coordination": 6.0, "largest_shift_A": 0.01, "mean_PBEsol_born_charge_along_a_b_c_e": [6.26, 6.26, 6.9]}, "O": {"largest_shift_A": 0.08, "mean_PBEsol_born_charge_along_a_b_c_e": [-2.79, -2.79, -2.63]}}, "framework's_bonds": {"ideal": 24, "lost": 0, "new": 0}, "valence_edge": {"over_the_mean_potential_at_the_oxygen_cores_eV": 122.09, "elements'_shares": {"O": 0.97}}, "conduction_edge": {"over_the_mean_potential_at_the_oxygen_cores_eV": 124.4, "elements'_shares": {"Ti": 0.95}}}, "changes": {"from": "Ruddlesden–Popper Sr₃Ti₂O₇, stress-free", "1000 over the mean static permittivity": {"r²SCAN+rVV10": 12.5, "PBEsol": 11.4, "LDA": 11.9, "methods_agree_on_the_sign": "yes"}, "the permittivity between fields of ±1 MV/cm along the most polarisable axis": {"r²SCAN+rVV10": -59.5, "PBEsol": -71.7, "LDA": -53.4, "methods_agree_on_the_sign": "yes"}, "the gap, in eV": {"r²SCAN+rVV10": -0.04, "PBEsol": -0.02, "LDA": -0.02, "HSE06": -0.04, "dielectric-dependent hybrid": 0.13, "methods_agree_on_the_sign": "no"}}, "r²SCAN+rVV10_structure": {"cell_A": [[3.88, 3.88, 0.0], [3.878, -3.878, 0.0], [-1.94, -1.94, -10.179]], "fractional_positions": {"Sr": "0.1845 0.5000 0.3691; 0.9993 0.5000 0.9986; 0.6860 0.0000 0.3721; 0.3132 0.0000 0.6265; 0.4990 0.0000 0.9980; 0.8166 0.5000 0.6332", "Ti": "0.3995 0.5000 0.7990; 0.9056 0.0000 0.8112", "Al": "0.0979 0.0000 0.1958", "Nb": "0.5964 0.5000 0.1928", "O": "0.1552 0.2513 0.8085; 0.1552 0.7487 0.8085; 0.3058 0.5000 0.6116; 0.3416 0.2459 0.1917; 0.6533 0.2513 0.8085; 0.1926 0.0000 0.3851; 0.8075 0.0000 0.6149; 0.0009 0.0000 0.0018; 0.3416 0.7541 0.1917; 0.6533 0.7487 0.8085; 0.8501 0.7541 0.1917; 0.8501 0.2459 0.1917; 0.6953 0.5000 0.3906; 0.4995 0.5000 0.9991"}}, "run_times": ["a search with the learned potential PET-MAD (24 atoms): 145 s on 16 vCPUs (AMD EPYC).", "PBEsol relaxation in VASP, 2 runs (24 atoms): 269 to 383 s each on 16 vCPUs (AMD EPYC).", "PBEsol forces on displaced atoms in VASP, 4 runs (24 atoms): 681 to 1,192 s each on 16 vCPUs (AMD EPYC, Intel Xeon).", "r²SCAN+rVV10 relaxation in VASP (24 atoms): 1,389 s on 16 vCPUs (AMD EPYC).", "PBEsol permittivity and Born charges by perturbation theory in VASP, 2 runs (24 atoms): 1,309 to 1,364 s each on 16 vCPUs (AMD EPYC).", "r²SCAN+rVV10 forces on displaced atoms in VASP, 7 runs (24 atoms): 661 to 1,091 s each on 16 vCPUs (AMD EPYC).", "r²SCAN+rVV10 relaxation under constant forces in VASP (24 atoms): 1,243 s on 16 vCPUs (AMD EPYC).", "r²SCAN+rVV10 levels on a fine mesh in VASP (24 atoms): 322 s on 16 vCPUs (AMD EPYC).", "PBEsol relaxation under constant forces in VASP (24 atoms): 364 s on 16 vCPUs (AMD EPYC).", "PBEsol levels on a fine mesh in VASP, 2 runs (24 atoms): 118 to 146 s each on 16 vCPUs (AMD EPYC, Intel Xeon).", "LDA relaxation in VASP (24 atoms): 377 s on 16 vCPUs (AMD EPYC).", "LDA forces on displaced atoms in VASP, 4 runs (24 atoms): 167 to 783 s each on 16 vCPUs (AMD EPYC, Intel Xeon).", "LDA permittivity and Born charges by perturbation theory in VASP (24 atoms): 2,306 s on 16 vCPUs (AMD EPYC).", "LDA relaxation under constant forces in VASP (24 atoms): 245 s on 16 vCPUs (AMD EPYC).", "LDA levels on a fine mesh in VASP (24 atoms): 183 s on 16 vCPUs (Intel Xeon).", "HSE06 single point in VASP (24 atoms): 734 s on 32 vCPUs (AMD EPYC).", "dielectric-dependent hybrid single point in VASP (24 atoms): 689 s on 32 vCPUs (AMD EPYC)."]}